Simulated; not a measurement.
{"fragment": "SiH3", "formula": "SiH3", "covered_by": "tmm*, 2 in the cell, or 2.1 a nm²", "abbreviations": {"tmm": "trimethylenemethane, C4H6"}, "face": "CsCl-type RuSi(110)", "about": "Part of a network of reactions for the thermal atomic layer deposition of RuSi on itself. The slab was cut from the crystal at rev-vdW-DF2's lattice (a = 2.931 Å), and is 6.3 Å thick, with its lowest 50% of atoms held and Ru and Si outermost. In rev-vdW-DF2 it had the lowest surface energy of 8 endings of 5 low-index faces that aren't polar, each in its smallest cell, at chemical potentials midway between those of the film's equilibria with its two neighbouring solids. In rev-vdW-DF2's tests of this slab with Cl, CO and an adatom, a finer k-mesh than the energies' moved an energy of adsorption by up to 0.03 eV (1.5%), a wider cell (where the site was the same) by 0.02 eV (1.1%), and more held layers by 0.04 eV (2.2%), where the percentages are of those energies' mean size. The film is taken to be this form of the crystal, though it may grow in another, or be amorphous.", "method": "Plane-wave PAW DFT in our DFT code. rev-vdW-DF2 made the structures and vibrations, from starts that learned potentials proposed, and r²SCAN+rVV10, optB88-vdW and RPBE are single points on those structures. optB88-vdW is close kin to rev-vdW-DF2, so their agreement shows little. RPBE has no dispersion, so it binds large fragments too weakly, to the slab and to each other. A star marks what is adsorbed. Energies are electronic, with no zero-point energy unless they say so. PET-MAD ran with D3 dispersion. The slab is Ru32Si32, with its lowest 32 atoms held, in a cell of 0.97 nm² by 22.5 Å, with a dipole correction. Its k-mesh is 2×2 shifted for structures and 3×3 for energies, which are extrapolated from a Gaussian smearing of 0.2 eV. Each energy had a search for lower electronic states. rev-vdW-DF2's also tested for a magnet, and the other methods have spin only where it found one. In a bond or a structure the slab's atoms are marked (s) and the layer's (l), and z is from the slab's highest atom under the layer alone. Atoms count as bonded within 1.22 times the sum of their covalent radii plus 0.1 Å, and hollows of different stacking aren't told apart. Wavenumbers are with the slab held still, so by the reduced mass the stretch of a bond to one of its atoms is too low, by up to about half where that atom is much the lighter. The layer is held still too, so the stretch of a heavy atom's bond to one of its light atoms can be several times too low. The layer's copies are spectators, and whatever the equation names is added to them. Every structure has that same count, which stay whole on the slab but are arranged anew, and its energy is taken against the layer alone, as its own search arranged it, which needn't be the lowest way. What is added can squeeze the spectators into the rest of a small cell, which can cost more than on a wide face at this coverage. Only a metal atom that is added, bare or in a complex, may bond to spectators, and not if one of its ligands is their like. Any other bond to one counts as another species, and so as another step. Whether such a layer would form, or last at a process's temperature, isn't tested here.", "the_layer_alone_in_rev-vdW-DF2": {"copies_by_their_bonds": {"C to 1 Ru (×2); C to 1 Si": 2}}, "known_errors": ["Against 9 binding energies of H, O and small molecules on Ru, Rh and Ir, derived from measurements, the mean absolute error was 0.33 eV (29% of the mean size) in rev-vdW-DF2, 0.49 (43%) in r²SCAN+rVV10, 0.33 (29%) in optB88-vdW and 0.29 (25%) in RPBE. In rev-vdW-DF2, all of them were too strong. RPBE's error is mostly that of NH₃ and two alkanes, which it binds too weakly or not at all. In rev-vdW-DF2, 7 differences between them of over 0.2 eV (0.61 on average) were 25% off, and 100% had the right sign. So rev-vdW-DF2 missed our pass mark (0.2 eV and 25%, with differences under 50% off and 85% right in sign). Trends between faces are barely tested. No measured case had a halogen, a precursor or a large ligand, or was on Mo or a compound.", "That check is of clean faces. Among spectators only two values were checked, water's binding among O on Ru and CO's barrier to burning among O on Rh (with 0.44 of a layer, against the measured 0.5), and the mean absolute error was 0.18 eV (20% of the mean size) in rev-vdW-DF2, 0.33 (37%) in r²SCAN+rVV10, 0.18 (21%) in optB88-vdW and 0.27 (30%) in RPBE. These are too few for a pass.", "A lower arrangement may exist. A fragment that is no step's reactant has seldom had such a start.", "Of 161 random states and tops on covered faces, a search twice as long from another seed found one lower by over 0.1 eV for 29 (18%), by 1.12 eV at most, and only a higher one for 25. It found one for 1 of the 2 that had none.", "In 14 random cases with no spin in the narrower cells, VASP's r²SCAN+rVV10 gave the saddles' heights over their two ends within 0.008 eV of this program's on average (1.0% of their mean size), and 0.04 eV at worst."], "search": "The learned potential PET-MAD relaxed 72 starts, and then 32 changes to the lowest. Some were set aside, as it bonded to a spectator (5 starts); a spectator broke up (1 start); it broke up (1 start). Another learned potential relaxed the lowest again. DFT relaxed 5 of the proposed structures.", "reaction": "SiH4(g) → SiH3* + 0.5 H2(g)", "its_energy_eV": {"covered": {"rev-vdW-DF2": -1.48, "r²SCAN+rVV10": -1.63, "optB88-vdW": -1.35, "RPBE": -0.87, "range": "0.76 eV, 57% of their mean size (0.28 eV without RPBE)", "signs": "agree"}, "clean": {"rev-vdW-DF2": -1.34, "r²SCAN+rVV10": -1.46, "optB88-vdW": -1.2, "RPBE": -0.82}}, "rise_from_the_clean_face_eV": {"rev-vdW-DF2": -0.14, "r²SCAN+rVV10": -0.18, "optB88-vdW": -0.14, "RPBE": -0.05, "range": "0.13 eV, 102% of their mean size (0.04 eV without RPBE)", "signs": "agree"}, "in_rev-vdW-DF2": {"bonded": "Si to 2 Ru; H to 1 Ru", "bonded_on_the_clean_face": "Si to 2 Ru; H to 1 Ru", "bonds_to_the_slab_Å": {"Si1–Ru(s)": [2.39, 2.54], "H2–Ru(s)": [1.72]}, "own_bonds_Å": {"Si1–H2": 1.76, "Si1–H3": 1.5, "Si1–H4": 1.5}, "bader_charge_e": 0.05, "bader_charges_e": {"Si1": 1.79, "H2": -0.43, "H3": -0.66, "H4": -0.66}, "work_function_eV": {"the_layer_alone": 4.26, "with_it": 4.26}, "wavenumbers_cm-1": "128 177 310 345 512 616 631 967 994 1603 2072 2082", "to_the_nearest_spectators_Å": ["H3–H(l) 2.30", "H4–H(l) 2.30"], "structure_Å": "Si1 0.00 0.00 1.70; H2 -1.01 -1.42 1.48; H3 -0.97 0.66 2.65; H4 0.95 -0.69 2.64; Ru(s) 0.72 1.02 -0.33; Ru(s) -0.95 -1.34 -0.24; H(l) -1.92 2.72 2.26; H(l) 3.20 -0.90 2.26"}, "run_times": ["a search for a fragment's layers with the learned potential PET-MAD (124 atoms): 1,858 s on 16 vCPUs (AMD EPYC).", "anneals by molecular dynamics, and relaxations with a learned potential, and not DFT (84 atoms): 142 s on one shared H100.", "relaxations with a learned potential, and not DFT, 2 runs (84 to 88 atoms): 1 s each on one shared H100.", "rev-vdW-DF2 relaxation of a slab in our DFT code, 10 runs (84 to 88 atoms): 46 to 188 s each on 16 vCPUs (AMD EPYC, Intel Xeon).", "rev-vdW-DF2 single point on a slab in our DFT code, with a search for lower electronic states, 4 runs (84 to 88 atoms): 29 to 270 s each on 16 vCPUs (AMD EPYC, Intel Xeon).", "a search for a fragment's poses with the learned potential PET-MAD (68 atoms): 108 s on 16 vCPUs (AMD EPYC).", "a search for a fragment's poses among spectators with the learned potential PET-MAD (88 atoms): 269 s on 16 vCPUs (AMD EPYC).", "r²SCAN+rVV10 single point on a slab in our DFT code, with a search for lower electronic states, 2 runs (84 to 88 atoms): 74 to 98 s each on 16 vCPUs (AMD EPYC).", "optB88-vdW single point on a slab in our DFT code, with a search for lower electronic states, 2 runs (84 to 88 atoms): 29 to 54 s each on 16 vCPUs (AMD EPYC, Intel Xeon).", "RPBE single point on a slab in our DFT code, with a search for lower electronic states, 2 runs (84 to 88 atoms): 23 s each on 16 vCPUs (AMD EPYC).", "rev-vdW-DF2 force constants of an adsorbate by finite differences in our DFT code (88 atoms): 239 s on 16 vCPUs (AMD EPYC)."]}